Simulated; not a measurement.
{"formula": "BaCuTeF", "space_group": "P4/nmm", "property": "dielectric response", "method": {"name": "r²SCAN perturbation theory, at 0 K", "program": "dft", "known_error": "In our tests against measurements, in r²SCAN, electronic permittivities over 5, in transition metals' compounds, were typically 16% too high (12 crystals)."}, "notes": ["In our tests on crystals that have gaps under 1.5 eV and no Pb or Bi, the electronic permittivity was up to 40% off.", "Our six compounds of Cu had electronic permittivities 15 to 38% too high.", "The indices and the reflectance, at normal incidence, hold well below the gap and above the vibrations, and the polarisability is by Clausius and Mossotti's relation. A single permittivity is a mean over directions, and the single index and the reflectance follow from the mean electronic permittivity. The principal indices are listed lowest first, and the birefringence is their spread.", "Tensors have x along a and y in the plane of a and b, and a Born tensor is that of the atom at its site's listed position, with a row for each direction of the field.", "The listed frequencies are harmonic, at Γ and transverse, with each degenerate set given once, and a negative one is imaginary. Stability away from Γ wasn't calculated.", "The values leave out spin–orbit coupling.", "The remaining notes are on the crystal's structure and ground state.", "r²SCAN puts Cu's and Ag's filled d levels too high, so such a compound's gap is typically 0.6 to 1.1 eV too narrow, and can close.", "With spin–orbit coupling a gap in r²SCAN is usually too narrow, so it needn't be nearer the real one than the gap without."], "caution": "Some of these results are doubtful; see the notes after them.", "values": {"static_permittivity": null, "electronic_permittivity": 6.14, "ionic_permittivity": null, "refractive_index": 2.48, "principal_refractive_indices": [2.152, 2.626, 2.626], "birefringence": 0.474, "reflectance_below_the_gap": 0.181, "electronic_polarisability_Å3_per_formula_unit": 13.9, "static_permittivity_tensor": null, "electronic_permittivity_tensor": [[6.9, 0, 0], [0, 6.9, 0], [0, 0, 4.63]], "born_charges_e": [{"site": "Ba", "mean": 3.03, "tensor": [[2.78, 0, 0], [0, 2.78, 0], [0, 0, 3.52]]}, {"site": "Cu", "mean": 0.86, "tensor": [[1.13, 0, 0], [0, 1.13, 0], [0, 0, 0.3]]}, {"site": "Te", "mean": -2.04, "tensor": [[-2.41, 0, 0], [0, -2.41, 0], [0, 0, -1.32]]}, {"site": "F", "mean": -1.84, "tensor": [[-1.5, 0, 0], [0, -1.5, 0], [0, 0, -2.51]]}], "infrared_active_frequencies_cm-1": [69, 71, 114, 125, 198, 249], "permittivity_that_each_adds": null, "other_optical_frequencies_cm-1": [-26, 89, 99, 115, 135, 140, 200, 239], "highest_polar_longitudinal_frequency_cm-1": 328}, "structure": {"origin_choice": 2, "cell": {"a": 4.422, "c": 9.415}, "sites": [["Ba", "2c", 0.25, 0.25, 0.3433], ["Cu", "2a", 0.75, 0.25, 0], ["Te", "2c", 0.25, 0.25, 0.8401], ["F", "2b", 0.75, 0.25, 0.5]], "relaxed_in": "r²SCAN", "starting_structure": "a calculated one from the Materials Project"}, "ground_state": {"method": "r²SCAN", "program": "dft", "energy_above_hull_meV_per_atom": 0, "magnetic_order": "none"}, "notes_on_the_results": {"notes": ["The least direct gap is only 1.23 eV in r²SCAN, whose gaps are usually too narrow, so the electronic permittivity and the figures that follow from it may be too large. In our tests r²SCAN's ε∞ was 7% above measurement in GaAs, but 29% in Cu₂O, whose band edge has d states.", "The static permittivity is too unsure to count as a result. A vibration at Γ is imaginary, at 26i cm⁻¹, so in r²SCAN the crystal would distort, unless zero-point motion or heat holds it. The ions' response holds only at a minimum. Moving the atoms along the vibration at 26i cm⁻¹ would lower the space group to C2/m or P2_1/m, or further, depending on how its components are combined. As calculated, the static permittivity would be 12.6 in the plane of a and b and 13.2 along c, with a mean of 12.8.", "The lowest optical vibration's kinetic energy is 60% Cu and 37% Te, and the highest one's 90% F.", "The structure's symmetry forbids piezoelectricity."]}, "run_times": {"this_property": ["r²SCAN DFPT Γ-point phonons, permittivity and Born charges with their ground state (8 atoms, 128 k-points, 128-point k-mesh for the density and further k-points of its own for the field's response): 55 s on 16 vCPUs (AMD EPYC)."]}}